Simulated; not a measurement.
{"formula": "Ni2TiGa", "space_group": "Fm-3m", "property": "relaxed structure and ground state", "method": {"name": "LDA", "program": "dft", "in_general": "The crystal is relaxed with density functional theory in a plane-wave PAW code, using LDA, the local density approximation, with spin. DFT starts from a learned potential's guess (PET-MAD or PET-OMat) where that lies near the starting structure, and from the starting structure too where the guess goes far. A few collinear magnetic orders are tried wherever a moment survives, and the relaxation keeps the starting symmetry unless such an order lowers it. All this is at 0 K, for perfectly ordered crystals, without zero-point energy, spin–orbit coupling, a Hubbard U or long-range dispersion forces.", "caveats": ["Its PAW files were made for PBE, and in tests two programs' LDA formation energies typically differed by 0.01 eV per atom, and by 0.02 in oxides."]}, "structure": {"cell": {"a": 5.748}, "sites": [["Ni", "8c", 0.25, 0.25, 0.25], ["Ti", "4a", 0, 0, 0], ["Ga", "4b", 0.5, 0.5, 0.5]], "relaxed_in": "LDA", "starting_structure": "a measured one from the Crystallography Open Database", "before_relaxation": {"space_group": "Fm-3m", "cell": {"a": 5.88}, "sites": [["Ni", "8c", 0.25, 0.25, 0.25], ["Ti", "4a", 0, 0, 0], ["Ga", "4b", 0.5, 0.5, 0.5]]}}, "values": {"volume_Å3_per_atom": 11.87, "density_g_per_cm3": 8.22, "formation_energy_eV_per_atom": -0.599, "band_gap_eV": 0.0, "magnetic_order": "none"}, "measured": ["Measured at an unlisted temperature: a = 5.880 Å (Dopovidi Akademii Nauk Ukrains'koi RSR, page 1329, 1962; COD 1522461). The relaxed volume is 6.6% smaller."], "notes_on_the_results": {"notes": ["Relaxed Ni₂TiGa: space group Fm-3m, 4 atoms in the primitive cell, 11.87 Å³ per atom, 8.22 g/cm³", "Neighbours: Ni has 4 Ti at 2.49 Å, 4 Ga at 2.49 Å and 6 Ni at 2.87 Å. Ti has 8 Ni at 2.49 Å and 6 Ga at 2.87 Å. Ga has 8 Ni at 2.49 Å and 6 Ti at 2.87 Å.", "Formation energy: −0.599 eV per atom, from ferromagnetic fcc Ni (space group Fm-3m), ω-Ti (space group P6/mmm; LDA puts this form 24 meV per atom lower than hcp Ti) and α-Ga (space group Cmce).", "Magnetism: no moments. No lower state came from starting with parallel or opposed spins.", "Band gap (LDA): none, so it is a metal. The density of states at the Fermi level, averaged over about 0.1 eV, is 0.86 per eV per atom."]}, "run_times": {"this_calculation": ["LDA single point, 16 runs: from 3 s (4 atoms, 6×6×6 k-mesh, spin-polarised) to 9 s (8 atoms, 432 k-points, spin-polarised, light settings) on 4 vCPUs, summing to 89 s.", "LDA relaxation, 2 runs (4 atoms): 3 s (9×9×9 k-mesh, 4 steps) and 7 s (16×16×16 k-mesh, 2 steps) on 4 vCPUs (Intel Xeon).", "LDA single point with band energies (4 atoms, 1,024 k-points, bands at 145 k-points): 4 s on 4 vCPUs (AMD EPYC).", "Together these used 6.9 vCPU-minutes."]}}